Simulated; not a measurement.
{"formula": "LaRh2Ga3", "space_group": "Cmcm", "property": "electric field gradients and quadrupole couplings", "method": {"name": "r²SCAN", "program": "dft", "known_error": "In our tests on 74 crystals, 83 quadrupole couplings of various elements lay typically 10% from the measured ones, and within 25% four times in five, though small ones can be far off."}, "notes": ["The gradients are for atoms at rest. Vzz is the tensor's principal value of largest size. A coupling is the size of eQVzz/h, for the isotope's tabulated quadrupole moment Q (Stone, IAEA, INDC(NDS)-0833, 2021). A site's number counts its element's sites in the structure's order."], "caution": "Some of these results are doubtful; see the notes after them.", "structure": {"cell": {"a": 9.848, "b": 7.852, "c": 5.648}, "sites": [["La", "4c", 0, 0.1548, 0.25], ["Rh", "8e", 0.2919, 0, 0], ["Ga", "4c", 0, 0.5513, 0.25], ["Ga", "8g", 0.1806, 0.7825, 0.25]], "relaxed_in": "r²SCAN", "starting_structure": "a calculated one from the Alexandria database"}, "values": {"sites": {"La": {"Vzz_1e21_V_per_m2": -11.5, "asymmetry": 0.64, "isotope": "139La", "quadrupole_coupling_size_MHz": 57.2, "highest_NQR_line_MHz": 11.7}, "Rh": {"Vzz_1e21_V_per_m2": -5.34, "asymmetry": 0.58}, "Ga1": {"Vzz_1e21_V_per_m2": -8.47, "asymmetry": 0.6, "Vzz_axis": "along a", "isotope": "69Ga", "quadrupole_coupling_size_MHz": 35.0, "highest_NQR_line_MHz": 18.5}, "Ga2": {"Vzz_1e21_V_per_m2": -7.61, "asymmetry": 0.51, "Vzz_axis": "at 38° to its shortest bond (to Rh)", "isotope": "69Ga", "quadrupole_coupling_size_MHz": 31.5, "highest_NQR_line_MHz": 16.4}}}, "ground_state": {"method": "r²SCAN", "program": "dft", "energy_above_hull_meV_per_atom": 12, "magnetic_order": "none"}, "notes_on_the_results": {"notes": ["By Löwdin's projections, Ga1's p orbital along the axis of Vzz holds 0.81 electrons, and the two across it 0.71 each on average; Ga2's p orbital along the axis of Vzz holds 0.80 electrons, and the two across it 0.70 each on average. These counts move charge from anions to cations, so they compare only between sites with like neighbours, and to about 0.03 electron. In our tests an imbalance of under 0.2 electron followed the gradient poorly.", "At La and Rh, a coarser mesh of k-points may change the gradient by up to a quarter, or by 0.04 × 10²¹ V/m² where it is small."]}, "run_times": {"this_property": ["r²SCAN single point with electric field gradients, 2 runs (12 atoms): 11 s (420 k-points) and 21 s (900 k-points) on 16 vCPUs (AMD EPYC).", "r²SCAN single point (12 atoms, 420 k-points): 13 s on 16 vCPUs (AMD EPYC).", "Together these used 12 vCPU-minutes."]}}